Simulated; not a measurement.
{"formula": "C20H18O2", "space_group": "P2_1/c", "property": "orbital make-up of the electronic states", "method": {"name": "r²SCAN+rVV10, with Löwdin's projections of the states", "program": "our DFT code", "known_error": "In our tests on 61 crystals, our DFT code and VASP agreed within 0.05 eV on a centre and 1 point on a share nine times in ten, but another choice of orbitals often changes a share by 10 to 60% of itself, and typically moves a centre by 0.1 eV, or by 0.3 for an early metal's d and 0.7 for a metal's p."}, "notes": ["Our DFT code projects the states on free atoms' orbitals, made orthogonal by Löwdin's method, and our own script averages over energy, so counts and shares are approximate.", "A shell's centre is the mean energy of the middle 80% of its filled states, over all its element's atoms, and its marks are the means around their 10% and 90% points. Its count includes its share of the bonds, so a formally empty shell has one too.", "What a shell has below the lowest energy that is counted, as in the 2s bands of N, O and F, is left out, so its count can be short.", "Energies are from the valence-band top, and states are counted down to −12 eV. A shell may have gaps between its marks, so its centre is a mean and needn't be a level. Weight in a distant band can pull a mark far out, and the centre too.", "The shares of the highest filled and the lowest empty state are means over any states that are degenerate with them. Those within 0.3 eV can differ, since a flatter band nearby can outweigh that state.", "The rest of the states lies in shells that aren't named, such as most elements' outer s, or in no orbital, as between the atoms.", "The remaining notes are on the crystal's structure and ground state.", "In a crystal of molecules, the gap in r²SCAN+rVV10 was typically 35 to 45% narrower than by G₀W₀ in our tests."], "values": {"filled_shells": {"C 2p": {"electrons_per_atom": 2.8, "centre_eV": -5.29, "lower_mark_eV": -9.8, "upper_mark_eV": -1.6}, "H 1s": {"electrons_per_atom": 0.7, "centre_eV": -6.06, "lower_mark_eV": -10.0, "upper_mark_eV": -3.5}, "O 2p": {"electrons_per_atom": 4.2, "centre_eV": -4.89, "lower_mark_eV": -8.4, "upper_mark_eV": -1.4}}, "shares_within_0.3_eV_of_the_valence_band_top_percent": {"C 2p": 62, "O 2p": 33, "H 1s": 4, "the rest": 2}, "shares_within_0.3_eV_of_the_conduction_band_bottom_percent": {"C 2p": 92, "H 1s": 1, "the rest": 7}, "shares_of_the_highest_filled_state_percent": {"C 2p": 63, "O 2p": 32, "H 1s": 4, "the rest": 1}, "shares_of_the_lowest_empty_state_percent": {"C 2p": 93, "H 1s": 1, "the rest": 6}}, "structure": {"cell": {"a": 5.63, "b": 17.556, "c": 8.615, "beta": 121.39}, "sites": [["C", "4e", 0.0183, 0.163, 0.2928], ["C", "4e", 0.0716, 0.0027, 0.8668], ["C", "4e", 0.0992, 0.0562, 0.1358], ["C", "4e", 0.1126, 0.2181, 0.4279], ["C", "4e", 0.1686, 0.0581, 1.0023], ["C", "4e", 0.205, 0.1154, 0.2786], ["C", "4e", 0.2819, 0.0652, 0.7236], ["C", "4e", 0.3964, 0.2256, 0.5528], ["C", "4e", 0.4158, 0.6791, 0.9615], ["C", "4e", 0.4901, 0.1245, 0.4017], ["H", "4e", 0.0344, 0.7545, 0.0617], ["H", "4e", 0.2024, 0.6558, 0.3033], ["H", "4e", 0.1786, 0.1191, 0.7151], ["H", "4e", 0.1948, 0.685, 0.8646], ["H", "4e", 0.2991, 0.1041, 1.0058], ["H", "4e", 0.2873, 0.0572, 0.6004], ["H", "4e", 0.3627, 0.5877, 0.1076], ["H", "4e", 0.494, 0.0662, 0.842], ["H", "4e", 0.4685, 0.2334, 0.1623], ["O", "4e", 0.128, 0.0025, 0.7312]], "relaxed_in": "r²SCAN+rVV10", "starting_structure": "a measured one from the Crystallography Open Database"}, "ground_state": {"method": "r²SCAN+rVV10", "program": "our DFT code", "energy_above_hull_meV_per_atom": 187, "magnetic_order": "none"}, "notes_on_the_results": {"notes": ["The remaining notes are on the crystal's structure and ground state.", "Its volume ends 8% smaller than in the measured structure from which it began. The calculation leaves out thermal and zero-point expansion."]}, "run_times": {"this_property": ["Our DFT code, r²SCAN+rVV10 single point with density of states (80 atoms, 60 k-points, 320-point k-mesh for the density of states): 11 min on 16 vCPUs (Intel Xeon)."]}}